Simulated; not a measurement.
{"formula": "InCl3", "space_group": "C2/m", "property": "relaxed structure and ground state", "method": {"name": "r²SCAN0", "program": "dft", "in_general": "The crystal is relaxed with density functional theory in a plane-wave PAW code, using r²SCAN0, a hybrid of r²SCAN with a quarter of exact exchange, with spin. DFT starts from a learned potential's guess (PET-MAD or PET-OMat) where that lies near the starting structure, and from the starting structure too where the guess goes far. A few collinear magnetic orders are tried wherever a moment survives, and the relaxation keeps the starting symmetry unless such an order lowers it. All this is at 0 K, for perfectly ordered crystals, without zero-point energy, spin–orbit coupling, a Hubbard U or long-range dispersion forces. Here r²SCAN relaxes each crystal first and searches its magnetic orders. r²SCAN0 then relaxes it again on a coarser k-mesh, and its energy is corrected to the usual mesh by the change that r²SCAN shows between the two. In HSE06, where we tested it, that leaves an error of about 2 meV per atom in an insulator, and up to 20 in a metal. Where both functionals give a crystal no moments and a gap of over 0.15 eV, and r²SCAN shows that the coarser mesh displaces its structure, that is corrected in the same way."}, "structure": {"cell": {"a": 6.456, "b": 11.171, "c": 6.531, "beta": 108.3}, "sites": [["In", "4g", 0, 0.1665, 0], ["Cl", "4i", 0.2144, 0, 0.2318], ["Cl", "8j", 0.2481, 0.1787, 0.7698]], "relaxed_in": "r²SCAN0", "starting_structure": "a calculated one from the Materials Cloud three-dimensional crystals database, as copied in the data set Massive Atomic Diversity", "before_relaxation": {"space_group": "C2/m", "cell": {"a": 6.454, "b": 11.174, "c": 6.597, "beta": 108.52}, "sites": [["In", "4g", 0, 0.1666, 0], ["Cl", "4i", 0.2167, 0, 0.2319], ["Cl", "8j", 0.2466, 0.1786, 0.7694]]}}, "values": {"volume_Å3_per_atom": 27.95, "density_g_per_cm3": 3.28, "formation_energy_eV_per_atom": -1.428, "band_gap_eV": 6.26, "least_direct_gap_eV": 6.36, "magnetic_order": "none"}, "notes_on_the_results": {"notes": ["Relaxed InCl₃: space group C2/m, 8 atoms in the primitive cell, 27.95 Å³ per atom, 3.28 g/cm³", "Neighbours: In has 6 Cl at 2.52 Å [InCl₆ octahedron, angles 85 to 94°]. Cl1 has 2 In at 2.52 Å (95° apart). Cl2 has 2 In at 2.52 Å (95° apart). The shortest In–In distance is 3.72 Å.", "The strongest bonds, judged by their lengths, form layers, and the shortest contact between those is Cl–Cl at 3.87 Å.", "Formation energy: −1.428 eV per atom, from tetragonal In (space group I4/mmm) and Cl₂ molecules.", "Magnetism: no moments.", "r²SCAN had relaxed the crystal to 28.10 Å³ per atom.", "Band gap (r²SCAN0): 6.26 eV, indirect, from the zone-boundary point k = (0, 1, 0) to Γ. The least direct gap is 6.36 eV, at Γ. On this structure r²SCAN's gap is 4.34 eV, and its least direct gap is 4.46 eV. Here k is in the reciprocal axes of the conventional cell."]}, "run_times": {"this_calculation": ["r²SCAN single point, 3 runs (8 atoms): from 6 s (18 k-points) to 15 s (192 k-points) on 4 vCPUs (Intel Xeon), summing to 29 s.", "r²SCAN relaxation (8 atoms, 36 k-points, 6 steps): 9 s on 4 vCPUs (Intel Xeon).", "r²SCAN relaxation (8 atoms, 192 k-points, 2 steps): 7 s on 16 vCPUs (AMD EPYC).", "r²SCAN0 relaxation (8 atoms, 18 k-points, 6 steps): 21 s on 16 vCPUs (Intel Xeon).", "r²SCAN single point with band energies, 2 runs (8 atoms, 36 k-points): 8 s (bands at 20 k-points) and 15 s (bands at 107 k-points) on 4 vCPUs (Intel Xeon).", "r²SCAN0 single point with band energies (8 atoms, 3×3×3 k-mesh, bands at 7 k-points): 13 s on 16 vCPUs (AMD EPYC).", "Together these used 15 vCPU-minutes."]}}